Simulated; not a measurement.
{"formula": "Sc2V4Cu3C3", "space_group": "C2/c", "property": "electric field gradients and quadrupole couplings", "method": {"name": "r²SCAN", "program": "dft", "known_error": "In our tests on 74 crystals, 83 quadrupole couplings of various elements lay typically 10% from the measured ones, and within 25% four times in five, though small ones can be far off."}, "notes": ["The gradients are for atoms at rest. Vzz is the tensor's principal value of largest size. A coupling is the size of eQVzz/h, for the isotope's tabulated quadrupole moment Q (Stone, IAEA, INDC(NDS)-0833, 2021). A site's number counts its element's sites in the structure's order."], "caution": "Some of these results are doubtful; see the notes after them.", "values": {"sites": {"Sc": {"Vzz_1e21_V_per_m2": 2.31, "asymmetry": 0.43, "isotope": "45Sc", "quadrupole_coupling_size_MHz": 12.3, "highest_NQR_line_MHz": 2.59}, "V1": {"Vzz_1e21_V_per_m2": -1.64, "asymmetry": 0.91, "isotope": "51V", "quadrupole_coupling_size_MHz": 2.06, "highest_NQR_line_MHz": 0.403}, "V2": {"Vzz_1e21_V_per_m2": -1.66, "asymmetry": 0.79, "isotope": "51V", "quadrupole_coupling_size_MHz": 2.08, "highest_NQR_line_MHz": 0.417}, "Cu1": {"Vzz_1e21_V_per_m2": -2.28, "asymmetry": 0.86, "Vzz_axis": "at 29° to its shortest bond (to Cu)", "isotope": "63Cu", "quadrupole_coupling_size_MHz": 12.1, "highest_NQR_line_MHz": 6.77}, "Cu2": {"Vzz_1e21_V_per_m2": -2.57, "asymmetry": 0.69, "Vzz_axis": "at 28° to its shortest bond (to Cu)", "isotope": "63Cu", "quadrupole_coupling_size_MHz": 13.7, "highest_NQR_line_MHz": 7.38}, "C1": {"Vzz_1e21_V_per_m2": 1.29, "asymmetry": 0.12}, "C2": {"Vzz_1e21_V_per_m2": -0.78, "asymmetry": 0.25}}}, "structure": {"cell": {"a": 8.948, "b": 5.173, "c": 13.123, "beta": 103.34}, "sites": [["Sc", "8f", 0.04, 0.0797, 0.8823], ["V", "8f", 0.1097, 0.4055, 0.0794], ["V", "8f", 0.2285, 0.4216, 0.4205], ["Cu", "4e", 0, 0.4195, 0.25], ["Cu", "8f", 0.2472, 0.1608, 0.2511], ["C", "4c", 0.25, 0.25, 0], ["C", "8f", 0.0865, 0.2597, 0.5001]], "relaxed_in": "r²SCAN", "starting_structure": "a calculated one from the Open Quantum Materials Database"}, "ground_state": {"method": "r²SCAN", "program": "dft", "energy_above_hull_meV_per_atom": 42, "magnetic_order": "none"}, "notes_on_the_results": {"notes": ["By Löwdin's projections, Cu1's d orbitals hold 9.68 electrons, and dxy + dx²−y² − (dxz + dyz)/2 − dz² is −0.01, with z along the axis of Vzz; Cu2's d orbitals hold 9.68 electrons, and dxy + dx²−y² − (dxz + dyz)/2 − dz² is −0.01, with z along the axis of Vzz. These counts move charge from anions to cations, so they compare only between sites with like neighbours, and to about 0.03 electron. A positive imbalance makes Vzz more positive, but uneven p orbitals, which aren't counted, often outweigh it.", "At Sc, V1, V2, C1 and C2, a coarser mesh of k-points may change the gradient by up to a quarter, or by 0.04 × 10²¹ V/m² where it is small.", "Where the asymmetry is near 1, Vzz's sign and axis say little."]}, "run_times": {"this_property": ["r²SCAN single point with electric field gradients, 2 runs (24 atoms): 36 s (300 k-points) and 79 s (676 k-points) on 16 vCPUs (Intel Xeon).", "r²SCAN single point (24 atoms, 300 k-points): 59 s on 16 vCPUs (Intel Xeon).", "Together these used 46 vCPU-minutes."]}}